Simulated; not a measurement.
{"series": "Loss of an alkene from OiPr in M(NtBu)(OiPr)3, in the gas", "what_changes": "the central atom, M", "about": "These values are gathered from the members' own records, and the series may have further members that aren't given here. A pair of members is compared in the methods that have both. The methods disagree on it if two put it in opposite orders, each by more than any stated margin, and it's otherwise too close to tell if one is within that margin. Signs are counted likewise. A percentage is null where the mean size is within the margin. Agreement between methods doesn't show that they're right.", "quantities": [{"quantity": "the reaction's enthalpy at 298 K, in kJ/mol", "methods_and_checks": ["Single points, in Gaussian bases, on PBE0-D3(BJ) structures, with shared vibrational and spin–orbit terms. CCSD(T) is in a triple-zeta basis, with MP2's correction to quadruple zeta. A member may never have been made. The check that follows covers only the members that are marked as within it. On 16 measured enthalpies of reductive elimination (of H2, CH4, SiH4 or a halogen, mostly from groups 13 and 14), ωB97M-V is off by a mean of 11 kJ/mol (3.7%), and passes the marks that were set beforehand."], "members": [{"member": "V(NtBu)(OiPr)3", "ωB97M-V": 74.0, "PBE0-D3(BJ)": 83.7, "r²SCAN-D4": 79.4, "ωB97M(2)": 80.3}, {"member": "Nb(NtBu)(OiPr)3", "ωB97M-V": 77.1, "PBE0-D3(BJ)": 86.2, "r²SCAN-D4": 79.5, "ωB97M(2)": 79.1}, {"member": "Ta(NtBu)(OiPr)3", "ωB97M-V": 74.1, "PBE0-D3(BJ)": 82.6, "r²SCAN-D4": 76.8, "ωB97M(2)": 77.7}], "agreement": {"margin": 4.0, "all methods": {"on_each_member's_sign": {"agree": 3, "disagree": 0}, "on_each_pair's_order": {"agree": 0, "disagree": 0, "too_close_to_tell": 3}}, "PBE0-D3(BJ) against ωB97M-V": {"on_each_member's_sign": {"agree": 3, "disagree": 0}, "on_each_pair's_order": {"agree": 0, "disagree": 0, "too_close_to_tell": 3}, "mean_difference": 9.1, "mean_absolute_difference_as_percent_of_the_mean_size": 12.1, "mean_absolute_difference_in_changes_between_members_as_percent_of_their_mean_size": null}, "r²SCAN-D4 against ωB97M-V": {"on_each_member's_sign": {"agree": 3, "disagree": 0}, "on_each_pair's_order": {"agree": 0, "disagree": 0, "too_close_to_tell": 3}, "mean_difference": 3.5, "mean_absolute_difference_as_percent_of_the_mean_size": 4.7, "mean_absolute_difference_in_changes_between_members_as_percent_of_their_mean_size": null}, "ωB97M(2) against ωB97M-V": {"on_each_member's_sign": {"agree": 3, "disagree": 0}, "on_each_pair's_order": {"agree": 0, "disagree": 0, "too_close_to_tell": 3}, "mean_difference": 3.97, "mean_absolute_difference_as_percent_of_the_mean_size": 5.3, "mean_absolute_difference_in_changes_between_members_as_percent_of_their_mean_size": null}}}, {"quantity": "the saddle point's enthalpy over the separate reactants at 298 K, in kJ/mol", "methods_and_checks": ["Single points, in Gaussian bases, on PBE0-D3(BJ) structures, with shared vibrational and spin–orbit terms. CCSD(T) is in a triple-zeta basis, with MP2's correction to quadruple zeta. A member may never have been made. The check that follows covers only the members that are marked as within it. A check on 9 measured activation energies (of β-hydride elimination from alkyls of B, Al and Ga, and of the decay of SiH4, Si2H6 and GeH4) missed its marks, as only 5 gave a saddle in PBE0. With ωB97M-V added for such saddles, 9 of the same cases give one, and ωB97M-V is off by a mean of 10 kJ/mol (6.3%), and most on Si2H6, whose saddle lies under its products. Its changes between like molecules are 83% off, and too few are clear for a verdict."], "members": [{"member": "V(NtBu)(OiPr)3", "ωB97M-V": 255.3, "PBE0-D3(BJ)": 248.6, "r²SCAN-D4": 231.1, "ωB97M(2)": 255.8}, {"member": "Nb(NtBu)(OiPr)3", "ωB97M-V": 262.2, "PBE0-D3(BJ)": 256.8, "r²SCAN-D4": 239.9, "ωB97M(2)": 261.3}, {"member": "Ta(NtBu)(OiPr)3", "ωB97M-V": 256.0, "PBE0-D3(BJ)": 248.4, "r²SCAN-D4": 230.5, "ωB97M(2)": 255.2}], "agreement": {"margin": 4.0, "all methods": {"on_each_member's_sign": {"agree": 3, "disagree": 0}, "on_each_pair's_order": {"agree": 2, "disagree": 0, "too_close_to_tell": 1}}, "PBE0-D3(BJ) against ωB97M-V": {"on_each_member's_sign": {"agree": 3, "disagree": 0}, "on_each_pair's_order": {"agree": 2, "disagree": 0, "too_close_to_tell": 1}, "mean_difference": -6.57, "mean_absolute_difference_as_percent_of_the_mean_size": 2.5, "mean_absolute_difference_in_changes_between_members_as_percent_of_their_mean_size": 31.9}, "r²SCAN-D4 against ωB97M-V": {"on_each_member's_sign": {"agree": 3, "disagree": 0}, "on_each_pair's_order": {"agree": 2, "disagree": 0, "too_close_to_tell": 1}, "mean_difference": -24.0, "mean_absolute_difference_as_percent_of_the_mean_size": 9.3, "mean_absolute_difference_in_changes_between_members_as_percent_of_their_mean_size": 46.4}, "ωB97M(2) against ωB97M-V": {"on_each_member's_sign": {"agree": 3, "disagree": 0}, "on_each_pair's_order": {"agree": 2, "disagree": 0, "too_close_to_tell": 1}, "mean_difference": -0.4, "mean_absolute_difference_as_percent_of_the_mean_size": 0.3, "mean_absolute_difference_in_changes_between_members_as_percent_of_their_mean_size": 20.3}}}]}